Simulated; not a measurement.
{"formula": "LaIr6Si4", "space_group": "P-6m2", "property": "orbital make-up of the electronic states", "method": {"name": "r²SCAN, with Löwdin's projections of the states", "program": "our DFT code", "known_error": "In our tests on 61 crystals, our DFT code and VASP agreed within 0.05 eV on a centre and 1 point on a share nine times in ten, but another choice of orbitals often changes a share by 10 to 60% of itself, and typically moves a centre by 0.1 eV, or by 0.3 for an early metal's d and 0.7 for a metal's p."}, "notes": ["Our DFT code projects the states on free atoms' orbitals, made orthogonal by Löwdin's method, and our own script averages over energy, so counts and shares are approximate.", "A shell's centre is the mean energy of the middle 80% of its filled states, over all its element's atoms, and its marks are the means around their 10% and 90% points. Its count includes its share of the bonds, so a formally empty shell has one too.", "Energies are from the Fermi level, and states are counted down to −12 eV, or −17 for La 5d and Si 3p. A shell may have gaps between its marks, so its centre is a mean and needn't be a level. Weight in a distant band can pull a mark far out, and the centre too.", "Densities of states are of both spins, and are converged to about 5%, except beside narrow peaks and in dips. Those at the Fermi level are averaged over about 0.1 eV, so beside a steep edge they take in its tail.", "The rest of the states lies in shells that aren't named, such as most elements' outer s, or in no orbital, as between the atoms. Most metals' empty p shells aren't projected on, so their neighbours' counts and shares take in part of that weight.", "The d shell of La is wide enough to take in part of the neighbours' states, so its weight in the filled states and at the Fermi level can be too high.", "The f shell of La is empty in the free atom, so its count is mixed in from other states, and its weight in the filled states and at the Fermi level depends much on the projection.", "These states are calculated without spin–orbit coupling, which would split Ir 5d."], "structure": {"cell": {"a": 7.019, "c": 3.868}, "sites": [["La", "1a", 0, 0, 0], ["Ir", "3j", 0.5325, 0.4675, 0], ["Ir", "3k", 0.2001, 0.7999, 0.5], ["Si", "1c", "1/3", "2/3", 0], ["Si", "3k", 0.8001, 0.1999, 0.5]], "relaxed_in": "r²SCAN", "starting_structure": "a calculated one from the Alexandria database"}, "values": {"filled_shells": {"La 5d": {"electrons_per_atom": 2.3, "centre_eV": -3.5, "lower_mark_eV": -8.4, "upper_mark_eV": -0.9}, "La 4f": {"electrons_per_atom": 0.2, "centre_eV": -2.28, "lower_mark_eV": -5.6, "upper_mark_eV": -0.6}, "Ir 5d": {"electrons_per_atom": 8.0, "centre_eV": -3.51, "lower_mark_eV": -6.5, "upper_mark_eV": -1.3}, "Si 3p": {"electrons_per_atom": 2.7, "centre_eV": -5.02, "lower_mark_eV": -8.6, "upper_mark_eV": -1.7}}, "states_at_the_fermi_level_per_eV_per_atom": 0.28, "mean_states_per_eV_per_atom_in_ranges_from_the_fermi_level": {"−1.5 to 0 eV": 0.51, "−0.3 to 0 eV": 0.28, "0 to 0.3 eV": 0.29, "0 to 1.5 eV": 0.34}, "shares_at_the_fermi_level_percent": {"Ir 5d": 69, "Si 3p": 13, "La 5d": 7, "La 4f": 1, "the rest": 10}, "states_at_the_fermi_level_per_eV_per_atom_of_its_element": {"La 5d": 0.2, "La 4f": 0.038, "Ir 5d": 0.35, "Si 3p": 0.098}}, "ground_state": {"method": "r²SCAN", "program": "our DFT code", "energy_above_hull_meV_per_atom": 0, "magnetic_order": "none"}, "notes_on_the_results": {"notes": ["Within 1.5 eV of the Fermi level the density of states, per eV and atom and averaged over about 0.1 eV, is highest (1.19) at the lower end of that range. Within 1.5 eV of the Fermi level it is lowest (0.26) at +0.05 eV."]}, "run_times": {"this_property": ["Our DFT code, r²SCAN single point with density of states (11 atoms, 324 k-points, 2,057-point k-mesh for the density of states): 25 s on 16 vCPUs (AMD EPYC)."]}}